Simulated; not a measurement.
{"formula": "MgZr12Al3", "space_group": "P4/mmm", "property": "relaxed structure and formation energy", "method": {"name": "r²SCAN", "program": "dft", "known_error": "On alloys and other crystals with few anions or none in our tests, it missed measured formation enthalpies by 0.05 eV per atom and volumes by 1.5% on average. Its competing phases and elements may have used any of our builds. Put on one zero, their energies agreed within 0.13 meV per atom in nine of ten, but about one magnetic run in fifty ended in another state."}, "notes": ["A learned potential took the relaxation's first steps, and DFT finished it. No distortion of lower symmetry was looked for, except any that an order of spins or orbitals brings, so the crystal may be unstable against one.", "The hull is built from a list of measured and predicted phases of these elements, in the same method. Most of those were relaxed by a learned potential and then loosely by DFT, which in a few left the potential's cell as it was.", "In our tests the cohesive energies of 22 transition metals missed by 0.4 eV per atom on average, and a compound carries its elements' errors in proportion.", "The states at the Fermi level are averaged over about 0.1 eV.", "A label such as Zr1 counts that element's sites, in the structure's order.", "The formation energy is relative to hcp Mg, ω-Zr (lower in r²SCAN than its usual form) and fcc Al.", "Our list of phases has no other structure of this formula, so none was compared."], "structure": {"cell": {"a": 4.404, "c": 17.587}, "sites": [["Mg", "1a", 0, 0, 0], ["Zr", "1c", 0.5, 0.5, 0], ["Zr", "1d", 0.5, 0.5, 0.5], ["Zr", "2h", 0.5, 0.5, 0.2533], ["Zr", "4i", 0, 0.5, 0.1301], ["Zr", "4i", 0, 0.5, 0.3764], ["Al", "1b", 0, 0, 0.5], ["Al", "2g", 0, 0, 0.2517]], "relaxed_in": "r²SCAN", "before_relaxation": {"source": "a calculated one from the Alexandria database", "space_group": "P4/mmm", "cell": {"a": 4.412, "c": 17.597}, "sites": [["Mg", "1a", 0, 0, 0], ["Zr", "1c", 0.5, 0.5, 0], ["Zr", "1d", 0.5, 0.5, 0.5], ["Zr", "2h", 0.5, 0.5, 0.253], ["Zr", "4i", 0, 0.5, 0.1298], ["Zr", "4i", 0, 0.5, 0.3763], ["Al", "1b", 0, 0, 0.5], ["Al", "2g", 0, 0, 0.2514]]}}, "values": {"formation_energy_eV_per_atom": -0.223, "energy_above_hull_meV_per_atom": 12, "cohesive_energy_eV_per_atom": 5.27, "band_gap_eV": 0.0, "states_at_fermi_level_per_eV_per_atom": 0.83, "unenhanced_sommerfeld_coefficient_mJ_per_K2_per_mol_of_atoms": 1.95, "density_g_per_cm3": 5.84, "volume_Å3_per_atom": 21.32, "magnetic_order": "none", "dimensions_of_bonding": 3, "is_polar": false, "nearest_neighbours_Å": {"Zr–Al": 3.07, "Zr–Zr": 3.09, "Mg–Zr": 3.11}, "neighbours": {"Mg": "12 Zr (4 at 3.11 and 8 at 3.18 Å) [cuboctahedron]", "Zr1": "4 Mg at 3.11 Å and 8 Zr at 3.18 Å [cuboctahedron]", "Zr2, Zr3 and Zr5": "8 Zr at 3.09 to 3.11 Å and 4 Al at 3.09 to 3.11 Å [cuboctahedron]", "Zr4": "2 Al at 3.07 Å, 8 Zr (2 at 3.09, 4 at 3.11 and 2 at 3.18 Å) and 2 Mg at 3.18 Å [cuboctahedron]", "Al1 and Al2": "12 Zr at 3.07 to 3.11 Å [cuboctahedron]"}, "lowest_mixture_of_other_formulas": [{"formula": "Zr3Al", "space_group": "Pm-3m", "share_of_atoms": 0.75, "formation_energy_eV_per_atom": -0.309, "structure_is_from": "the Materials Project"}, {"formula": "MgZr", "space_group": "P4/nmm", "share_of_atoms": 0.125, "formation_energy_eV_per_atom": -0.023, "structure_is_from": "OQMD"}, {"formula": "Zr", "share_of_atoms": 0.125}], "energy_above_that_mixture_meV_per_atom": 12}, "notes_on_the_results": {"notes": ["The relaxed crystal is itself among the listed phases, one from Alexandria.", "No lower state came from starting with parallel or opposed spins."]}, "run_times": {"relaxation_and_ground_state": ["The learned potential PET-MAD, first guess at the structure, which DFT may not use (16 atoms): 12 s on 4 vCPUs (AMD EPYC).", "r²SCAN single point, 19 runs (16 atoms): from 11 s (98 k-points, light settings) to 26 s (98 k-points, spin-polarised, light settings) on 4 vCPUs (AMD EPYC), summing to 7.2 min.", "r²SCAN single point, 5 runs (16 atoms): from 13 s to 27 s (both of those: 98 k-points, spin-polarised, light settings) on 16 vCPUs, summing to 90 s.", "r²SCAN relaxation (16 atoms, 144 k-points, 5 steps): 15 s on 16 vCPUs (AMD EPYC).", "r²SCAN single point with band energies (16 atoms, 243 k-points, bands at 100 k-points): 17 s on 16 vCPUs (AMD EPYC).", "Together these used 62 vCPU-minutes."]}}